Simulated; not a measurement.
{"formula": "CaGa2Se2S2", "space_group": "Cccm", "property": "Seebeck coefficient against doping and temperature", "of": {"carriers": "holes"}, "method": {"name": "Boltzmann equation at a constant relaxation time, on HSE06's bands with spin–orbit coupling, as our own script fitted them to its levels and r²SCAN's", "program": "The DFT code and BoltzTraP2 26.3.1", "known_error": "In our only tests with gaps over 1 eV in r²SCAN, on three oxides and TiCoSb, whose gaps reach 2.2 eV, it fell short of all 14 measured coefficients, typically by a third. Our checks add no k-points between the lines that a note describes, so a value can occasionally be off by several times what they show, above all where many bands cross near an edge, as in a supercell."}, "notes": ["Each mass is that of one parabolic band with as many holes and the same conductivity or Seebeck coefficient.", "The values without an axis are for grains of all orientations side by side.", "While one sign of carrier conducts, the coefficient depends on how the relaxation time changes with energy, and not on its length. The second set of values has scattering in proportion to the density of states, which in doped crystals missed measurements by more, nearly always falling short, and sometimes had the wrong sign.", "The highest power factor is sought among the dopings of 10¹⁷ to 10²¹ per cm³ that give the coefficient the carriers' own sign, and leave the Fermi level within 0.5 eV of the gap.", "Doping only moves the Fermi level in the static crystal's bands, which is crude at 10²¹ per cm³. Phonon drag and polarons are left out, and whether the crystal can be so doped or so heated isn't calculated.", "The remaining notes are on the crystal's structure and ground state.", "The gap in r²SCAN is typically 20 to 30% too narrow, by our tests."], "values": {"net_doping_per_cm3": [1e+18, 1e+19, 1e+20, 1e+21], "seebeck_coefficient_microvolt_per_K": {"300 K": [528, 331, 151, 41], "600 K": [623, 425, 234, 83], "900 K": [680, 482, 288, 120]}, "seebeck_coefficient_with_scattering_by_density_of_states_microvolt_per_K": {"300 K": [477, 280, 101, 2], "600 K": [563, 365, 175, 29], "900 K": [615, 417, 223, 56]}, "seebeck_coefficient_by_axis_microvolt_per_K": {"a": {"300 K": [532, 336, 157, 50], "600 K": [635, 438, 247, 99], "900 K": [699, 501, 307, 140]}, "b": {"300 K": [530, 334, 154, 29], "600 K": [620, 422, 230, 62], "900 K": [668, 470, 274, 95]}, "c": {"300 K": [507, 310, 122, 104], "600 K": [609, 412, 226, 150], "900 K": [708, 510, 322, 182]}}, "conductivity_over_relaxation_time_1e18_per_ohm_m_s": {"300 K": [0.039, 0.39, 3.8, 27], "600 K": [0.034, 0.34, 3.3, 25], "900 K": [0.03, 0.29, 2.9, 23]}, "conductivity_over_relaxation_time_by_axis_1e18_per_ohm_m_s": {"a": {"300 K": [0.027, 0.27, 2.6, 23], "600 K": [0.025, 0.25, 2.5, 22], "900 K": [0.023, 0.23, 2.3, 21]}, "b": {"300 K": [0.076, 0.75, 7.3, 52], "600 K": [0.067, 0.66, 6.4, 46], "900 K": [0.055, 0.55, 5.3, 39]}, "c": {"300 K": [0.016, 0.16, 1.4, 6.8], "600 K": [0.011, 0.11, 1.0, 8.8], "900 K": [0.01, 0.1, 0.97, 9.6]}}, "fermi_level_below_the_valence_band_top_eV": {"300 K": [-0.1, -0.03, 0.04, 0.23], "600 K": [-0.25, -0.13, 0.0, 0.21], "900 K": [-0.43, -0.25, -0.06, 0.18]}, "conductivity_mass_in_electron_masses": {"300 K": [0.71, 0.72, 0.75, 1.0], "600 K": [0.82, 0.82, 0.85, 1.1], "900 K": [0.95, 0.96, 0.98, 1.2]}, "seebeck_mass_in_electron_masses": {"300 K": [1.3, 1.3, 1.3, 1.4], "600 K": [1.4, 1.4, 1.4, 1.5], "900 K": [1.4, 1.4, 1.4, 1.5]}, "highest_power_factor_over_relaxation_time_1e10_W_per_m_K2_s": {"300 K": 8.6, "600 K": 22, "900 K": 35}, "doping_at_that_power_factor_per_cm3": {"300 K": 1e+20, "600 K": 3e+20, "900 K": 6e+20}, "seebeck_coefficient_at_that_power_factor_microvolt_per_K": {"300 K": 134, "600 K": 149, "900 K": 154}, "gap_of_these_bands_eV": 3.13}, "structure": {"cell": {"a": 6.151, "b": 10.513, "c": 10.366}, "sites": [["Ca", "4a", 0, 0, 0.25], ["Ga", "8l", 0.0088, 0.2627, 0], ["Se", "8l", 0.2326, 0.9226, 0], ["S", "8k", 0.25, 0.25, 0.168]], "relaxed_in": "r²SCAN", "starting_structure": "a calculated one, made by putting other elements into a structure from the Materials Project or the Crystallography Open Database and relaxing it with the learned potential PET-OMat"}, "ground_state": {"method": "r²SCAN", "program": "dft", "energy_above_hull_meV_per_atom": 27, "magnetic_order": "none"}, "notes_on_the_results": {"notes": ["The bands are r²SCAN's, corrected by a fit to HSE06's own levels at 37 k-points. Near the edges the fit misses a point that is left out of it by about 8 meV, on average.", "The bands have a gap of 3.13 eV, against a gap of 2.50 eV in r²SCAN with spin–orbit coupling.", "Within 0.3 eV of their top, the valence bands have maxima at the zone-boundary point k = (0, 0, 0.5) (one valley, shared by 2 bands) and at a point near k = (0, 0.5, 0) (2 valleys, 0.22 eV lower). Here k is in the reciprocal axes of the conventional cell. Valleys with a barrier of under 15 meV between them count as one. Where two bands cross, the interpolation can make the crossing look like a valley.", "The sums count the calculated bands' states within 1.2 eV of the band edges, with BoltzTraP2's limit on the Fermi function's argument (fd._FD_XMAX) set to 60. For the second set, our script finds the mean squared velocity at each energy in bins of 0.005 meV, on up to eight randomly shifted k-meshes.", "BoltzTraP2 interpolated the bands from 456 k-points that symmetry leaves distinct, and misses further points near the edges by about 1 meV. The crystal's lattice planes lie up to 10.4 Å apart, so each k-point near a band edge was put on a line of 12 across the zone, at right angles to those planes. As a check, the sums were repeated with lines of half as many, and with a Fourier series that is smoother from one line to the next, each time with other random shifts. That changes the given tables of Seebeck coefficients and conductivities by 1% or less, with a coefficient's size taken as at least 86 μV/K and at most 500."]}, "run_times": {"this_property": ["r²SCAN+SOC single point with band energies, 7 runs (14 atoms, 32 k-points): from 10 s (bands at 4 k-points) to 53 s (bands at 59 k-points) on 16 vCPUs, summing to 4.2 min.", "Gaussian-process model of a hybrid's correction to the bands, 3 runs: 1 s each on 4 vCPUs (AMD EPYC), summing to 3 s.", "HSE06+SOC single point with band energies, 3 runs (14 atoms, 16 k-points, light settings): from 1.8 min (bands at 9 k-points) to 2.2 min (bands at 12 k-points) on 32 vCPUs (Intel Xeon), summing to 5.9 min.", "r²SCAN+SOC single point with band energies, 3 runs (14 atoms, 32 k-points, bands at 79 k-points): 61 to 64 s each on 16 vCPUs (Intel Xeon), summing to 3.1 min.", "BoltzTraP2, band interpolation and Boltzmann transport, 3 runs (14 atoms, 11 bands): from 11 s (359 irreducible k-points) to 14 s (456 irreducible k-points) on 4 vCPUs (Intel Xeon), summing to 37 s.", "BoltzTraP2, band interpolation and search for valleys (14 atoms, 11 bands, 225 irreducible k-points): 2 s on 4 vCPUs (Intel Xeon).", "Together these used 5.1 vCPU-hours."]}}